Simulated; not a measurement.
{"formula": "MnCr2HfS6", "space_group": "R3", "property": "surface energy and band edges", "of": {"face": "(0 0 0 1)", "terminations": ["Cr, with 3 S at 1.26 Å and Hf at 2.45 Å beneath it as cut", "Mn, with 3 S at 1.11 Å beneath it as cut"]}, "method": {"name": "r²SCAN on a slab", "program": "dft"}, "notes": ["The cut breaks 9.1 Cr–S (2.47 Å) and 9.1 Mn–S (2.56 Å) bonds per nm², for the two new faces together.", "The slab's two sides differ, so its energy and stress are their means, and any pair of numbers is in the order of the terminations.", "The slab is bare and stoichiometric. A learned potential (PET-OMat) chose its cut.", "The values leave out spin–orbit coupling.", "The remaining notes are on the crystal's structure and ground state.", "r²SCAN can choose the wrong magnetic order, or give one to a crystal that really has none."], "caution": "Some of these results are doubtful; see the notes after them.", "structure": {"cell": {"a": 6.177, "c": 16.871}, "sites": [["Mn", "3a", 0, 0, 0], ["Cr", "3a", 0, 0, 0.1916], ["Cr", "3a", 0, 0, 0.6919], ["Hf", "3a", 0, 0, 0.5035], ["S", "9b", 0.0302, 0.6866, 0.2678], ["S", "9b", 0.0301, 0.3469, 0.7668]], "relaxed_in": "r²SCAN", "starting_structure": "a calculated one from the Alexandria database", "slab": {"atoms": 30, "thickness_A": 16.9, "surface_cell": {"a": 6.18, "b": 6.18, "gamma": 120.0}}}, "values": {"mean_surface_energy_J_per_m2": null, "ionisation_energy_eV": null, "electron_affinity_eV": null}, "ground_state": {"method": "r²SCAN", "program": "dft", "energy_above_hull_meV_per_atom": 101, "magnetic_order": "ferrimagnetic"}, "notes_on_the_results": {"notes": ["As cut, the slab has an electric field inside, from a polar cut or from charge that passes between its sides, and it wasn't relaxed. Another termination of this face needn't have one. Such a field tilts a slab's levels, and makes its energy depend on its thickness. So its figures are unreliable, and none is given as a value.", "The remaining notes are on the crystal's structure and ground state.", "Without a U, the gap in r²SCAN of a compound with moments on an open d shell can be several times too narrow."], "on_the_method": {"known_error": "None applies, since it gives no value."}}, "run_times": {"this_property": ["The learned potential PET-OMat, first guess at the structure, which DFT may not use (10 atoms): 9 s on 4 vCPUs (AMD EPYC).", "The learned potential PET-OMat, screening and relaxations of candidate slabs (at most 96 atoms, 14 faces): 4.7 min on 16 vCPUs (AMD EPYC).", "r²SCAN single point, 3 runs (spin-polarised): from 46 s (30 atoms, 25 k-points, cell with vacuum) to 2.4 min (10 atoms, 972 k-points) on 16 vCPUs (Intel Xeon), summing to 4.6 min.", "r²SCAN single point (10 atoms, 150 k-points, spin-polarised): 73 s on 4 vCPUs (Intel Xeon).", "r²SCAN single point with band energies, 2 runs (10 atoms, bands at 1 k-point, spin-polarised): 18 s (50 k-points) and 26 s (100 k-points) on 4 vCPUs (Intel Xeon).", "HSE06 single point with band energies (10 atoms, 50 k-points, bands at 2 k-points, spin-polarised): 31 s on 16 vCPUs (AMD EPYC).", "Together these used 2.7 vCPU-hours."]}}